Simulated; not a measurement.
{"formula": "Sr2TiO4", "space_group": "I4/mmm", "property": "point defect", "of": {"defect": "Pr on Sr's site"}, "method": {"name": "r²SCAN supercell at one k-point, searched from several starting structures in PBEsol, corrected for its size, and set against HSE06's band edges, with the 4f electrons of Pr held in the core, as many as Pr³⁺ has", "program": "VASP 6.6.1, with our DFT code for the band edges and the permittivity, and pydefect 0.10.1 for the correction", "known_error": "This sort of defect wasn't checked systematically, but donors' levels deeper than 0.1 eV were 0.4 eV from measured ones on average, and anion vacancies' 0.6 eV; any level at which the 4f shell of Pr gains or loses an electron is missing, and so is any charge that needs one; formation energies were 0.5 eV off for Schottky and Frenkel pairs, nearly all in halides, and a like calculation of neutral oxygen vacancies was 0.8 eV off."}, "notes": ["Charges from +1 to −1 were calculated, in a supercell of 63 atoms whose images lie 10.4 Å apart. There, at one mean-value k-point, away from Γ, VASP relaxed eight defect structures with PBEsol, and then, with r²SCAN, the best at each charge that the defect held. A relaxation stops, often at its first step in the second functional, once it is predicted to gain under 4 meV more in the first or 8 meV in the second, and that gain is counted. One that runs out of steps may have up to 50 meV left. The size correction (after Kumagai and Oba) uses a static permittivity of 19 to 80 by axis.", "O₂ is taken as no richer than at 1000 K and 1 bar, and all else is at 0 K.", "Only the nearest neighbours are listed, so longer bonds may be left out. In such a compound of Ti, HSE06's gap may be too wide as well as too narrow, and the levels' depths err with it. The edges' error also passes into the formation energies of charged states, and of those with a shallow or localised carrier.", "The remaining notes are on the crystal's structure and ground state.", "The gap in r²SCAN is typically 20 to 30% too narrow, by our tests."], "caution": "Some of these results are doubtful; see the notes after them.", "structure": {"cell": {"a": 3.889, "c": 12.584}, "sites": [["Sr", "4e", 0, 0, 0.3547], ["Ti", "2a", 0, 0, 0], ["O", "4c", 0, 0.5, 0], ["O", "4e", 0, 0, 0.1579]], "relaxed_in": "r²SCAN", "starting_structure": "a measured one from the Crystallography Open Database"}, "values": {"host_band_gap_eV": 3.52, "stable_charges": [1, 0], "transition_levels": [{"charges": "+1/0", "above_valence_band_eV": 3.52, "below_conduction_band_eV": 0.0, "kind": "shallow donor"}], "formation_energy_with_fermi_level_at_valence_band_top_eV": {"+1": -4.06, "0": -0.55}, "formation_energy_with_fermi_level_in_mid_gap_eV": -2.3, "growth_for_these_energies": {"favours_the_defect": "most", "chemical_potentials_from_elements_at_0_K_eV": {"Pr": -0.53, "Sr": -0.49}, "in_equilibrium_with": ["solid Pr₂O₃ from the Materials Project", "solid Ti₂O from the Materials Project", "solid Sr₃PrTi₄O₁₂ (structure by analogy)"]}}, "ground_state": {"method": "r²SCAN", "program": "our DFT code", "energy_above_hull_meV_per_atom": 0, "magnetic_order": "none"}, "notes_on_the_results": {"notes": ["Its formation energy is below zero at every Fermi level, so either the crystal takes up this defect in bulk, or a competing phase that would limit it isn't listed.", "Aligned by the mean electrostatic potential, HSE06's valence-band top lies 0.70 eV below r²SCAN's, and its conduction-band bottom 0.41 eV above r²SCAN's, whose gap is 2.41 eV with the supercell's settings. Unless it is said below, a deep level stays put while those edges move, so its depth changes by that edge's shift.", "The level (+1/0) is shallow: no deeper state of its electron was found by a search that began in PBEsol, and a hydrogen-like model with a calculated band mass of 0.66 free-electron masses binds it by under 0.01 eV.", "At a charge of +1, it has 9 O at 2.39 to 2.65 Å, where Sr had 9 O at 2.48 to 2.75 Å.", "The 4f electrons of Pr are held in the core, so any band edge, level or trapping that they would bring is left out. At a charge of −1 the extra electrons spread widely from each of the search's usual starting structures that settled in PBEsol, whose conduction band lies too low. So four distorted starting structures were relaxed again at a k-point where that band lies 0.34 eV higher. None gave a settled structure with those electrons localised in the gap. A DX centre isn't ruled out.", "The remaining notes are on the crystal's structure and ground state.", "Learned potentials relaxed some other structures of this formula and put them higher, and DFT didn't calculate them, so one may still be lower."]}, "run_times": {"this_property": ["Our DFT code, r²SCAN single point (7 atoms, 100 k-points): 4 s on 4 vCPUs (Intel Xeon 6975P-C).", "Our DFT code, HSE06 single point with band energies (7 atoms, 147 k-points, bands at 4 k-points): 29 s on 16 vCPUs (AMD EPYC).", "Our DFT code, r²SCAN single point with band energies (7 atoms, 243 k-points, bands at 4 k-points): 5 s on 4 vCPUs (AMD EPYC).", "Our DFT code, r²SCAN DFPT Γ-point phonons, permittivity and Born charges with their ground state (7 atoms, 147 k-points, further k-points of its own for the field's response): 22 s on 4 vCPUs (Intel Xeon 6975P-C).", "pydefect, finite-size charge corrections, 8 runs: 2 to 3 s each on 4 vCPUs (AMD EPYC), summing to 17 s.", "Its runs, timed or not, include those on the perfect crystal, and any on an element, but not those behind its hull of competing phases."]}}